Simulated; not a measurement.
{"material": "amorphous Ge₁₄Te₈₆", "family": "selector and phase-change alloys", "design": {"base": "Te", "second": "Ge", "second_percent": 14, "third": null, "third_percent": 0, "fourth": null, "fourth_percent": 0}, "nominal_atomic_percent": {"Ge": 14.0, "Te": 86.0}, "method": "One cell of this glass, which learned potentials quenched from the melt and DFT then relaxed. One cell's values scatter about the glass's. The melts were cooled under a load, which was chosen to bring six trial glasses near their measured densities. So fast a quench leaves more disorder than a real glass has, and the composition may really crystallise or unmix. VASP then calculated the cells in r²SCAN+rVV10 at one k-point, without spin. A cell counts as relaxed if no force is over 0.15 eV/Å. A learned potential proposes how the ions follow a strain or a field, and directions in which it slides are pinned. That can leave one cell's modulus a fifth too high. The moduli are Voigt's averages, an upper bound. Neighbours are counted within 0.4 Å of the sum of their covalent radii but not across four-membered rings, and their means are over the atoms. The mean bond length averages each kind of bond's median. The formation energy is from the elements' crystals and molecules, whose runs had their own cutoff and k-meshes, with no correction. The electrons' responses are plain r²SCAN's. The spectrum is of independent electrons on a finer mesh, with the empty bands raised by HSE06's shift. Tauc's line is fitted where α is 100,000 to 400,000 per cm. The index is at 1550 nm, from that spectrum alone. The index leaves out the defects' absorption, below the Tauc gap or under 0.25 eV in r²SCAN. A nearly gapless cell's index can be a fifth from the others'.", "check_against_measurements": {"summary": "Against measurements on chalcogenide films and glasses, this method's mean error, and its root-mean-square error in a change, were: density 3% low and 4% (32 cases, and 1 with no value); Young's modulus 14% low and 20% (32 cases); index 7% high and 11% (18 cases); dielectric constant κ 4% high and 24% (8 cases, and 2 with no value); Tauc gap 22% low and 29% (27 cases). Over amorphous materials of all sorts, they were 1% high and 2% for 50 bond lengths, and 1% high and 13% for 53 coordination numbers. Between like materials the Tauc gap did no better than predicting no change. There were too few cases to judge dielectric constant κ. No formation energy or thermal conductivity was compared.", "properties": {"density": {"bar": "met", "least_change_taken_as_resolved": "10%"}, "Young's modulus": {"bar": "missed, with an error in a change of 20%, against a bar of 13% and 44% for predicting no change", "least_change_taken_as_resolved": "22%"}, "refractive index": {"bar": "missed, with an error in a change of 11%, against a bar of 3.5% and 22% for predicting no change", "least_change_taken_as_resolved": "13%"}, "mean bond length": {"bar": "missed, with an error in a change of 2.7% among films, against a bar of 2% and 22% for predicting no change", "least_change_taken_as_resolved": "4%"}, "mean coordination number": {"bar": "missed, with an error in a change of 13% (15% among films), against a bar of 10% and 69% for predicting no change", "least_change_taken_as_resolved": "17%"}}, "failed": {"Tauc gap, between like materials": "an error in a change of 29%, against a bar of 9% and 24% for predicting no change"}}, "atoms_in_the_cell": {"Ge": 14, "Te": 86}, "density_g_per_cm3": 5.427, "youngs_modulus_gpa": 17.486, "mean_coordination": 2.44, "mean_bond_length_angstrom": 2.75, "formation_energy_ev_per_atom": 0.086, "bulk_modulus_gpa": 14.834, "shear_modulus_gpa": 6.707, "failures": [], "structure_from_the_learned_potential": {"cubic_cell_side_angstrom": 15.29, "positions_angstrom": {"Ge": [[3.138, 9.835, 3.909], [5.249, 7.038, 6.083], [4.443, 0.928, 7.061], [3.836, 13.151, 14.177], [13.039, 4.073, 13.169], [1.276, 4.11, 11.42], [8.43, 8.958, 7.414], [1.679, 8.782, 7.29], [2.673, 1.02, 9.974], [9.147, 5.722, 15.132], [6.092, 4.822, 1.714], [10.921, 1.576, 15.114], [11.21, 9.188, 1.421], [6.881, 13.547, 12.37]], "Te": [[5.225, 15.228, 13.479], [11.048, 3.066, 8.382], [5.947, 12.946, 5.784], [13.933, 12.333, 8.031], [5.229, 10.984, 14.734], [0.292, 15.182, 9.839], [7.524, 7.981, 0.131], [11.868, 0.462, 8.691], [10.437, 0.818, 2.303], [2.757, 12.449, 11.883], [6.944, 1.709, 6.771], [9.194, 11.168, 10.441], [11.253, 6.376, 6.398], [3.325, 5.133, 14.443], [15.188, 5.552, 13.214], [0.607, 8.27, 0.695], [0.587, 4.533, 1.895], [6.406, 10.319, 8.326], [12.595, 15.25, 13.911], [9.352, 7.149, 9.164], [0.099, 12.159, 15.039], [2.831, 11.048, 6.215], [13.91, 14.742, 1.6], [14.803, 3.507, 9.565], [0.777, 10.043, 2.805], [8.829, 13.22, 14.13], [7.519, 7.99, 5.139], [7.272, 13.586, 1.091], [1.707, 9.573, 9.877], [3.621, 1.688, 0.92], [3.297, 7.217, 12.642], [14.12, 1.029, 6.62], [12.158, 10.854, 14.897], [13.236, 3.144, 4.887], [8.708, 5.233, 5.844], [2.157, 13.876, 0.706], [8.749, 9.893, 1.875], [12.522, 3.527, 0.377], [11.342, 12.604, 11.365], [12.463, 9.682, 3.649], [11.614, 6.838, 0.463], [0.829, 2.04, 0.753], [13.863, 6.275, 9.602], [3.072, 5.668, 10.328], [10.126, 2.619, 5.825], [1.351, 9.953, 13.869], [10.489, 12.025, 3.656], [8.616, 4.543, 2.219], [5.468, 4.479, 5.909], [3.238, 7.257, 4.412], [2.708, 2.083, 12.337], [10.231, 15.249, 11.194], [14.483, 6.517, 6.877], [14.617, 10.807, 10.519], [9.317, 3.029, 11.562], [4.918, 7.968, 8.521], [10.252, 10.689, 6.602], [5.152, 10.787, 2.56], [7.989, 14.753, 5.455], [11.394, 13.102, 1.13], [12.255, 8.237, 12.383], [0.693, 3.859, 4.522], [4.287, 14.427, 9.005], [7.602, 14.885, 10.2], [5.503, 7.372, 2.065], [8.542, 2.139, 14.11], [10.958, 5.26, 12.012], [12.777, 14.156, 5.47], [2.994, 0.562, 4.961], [4.311, 13.646, 3.648], [1.247, 13.308, 7.899], [7.982, 7.585, 11.491], [7.703, 0.96, 1.786], [13.506, 1.869, 11.88], [0.189, 13.746, 12.379], [14.299, 9.348, 6.858], [14.802, 13.317, 3.833], [5.653, 11.254, 11.856], [6.011, 4.455, 14.397], [11.846, 5.77, 3.697], [4.492, 3.216, 3.135], [2.97, 2.836, 8.123], [12.6, 9.018, 9.568], [8.884, 12.696, 8.098], [14.152, 7.308, 3.556], [9.73, 9.236, 12.991]]}}, "structure_relaxed_by_dft": {"cubic_cell_side_angstrom": 15.423, "positions_angstrom": {"Ge": [[3.081, 10.001, 3.83], [5.167, 7.114, 6.084], [4.661, 0.925, 7.186], [3.808, 13.265, 14.319], [13.181, 4.064, 13.181], [1.334, 4.124, 11.494], [8.282, 9.019, 7.415], [1.662, 8.856, 7.243], [2.78, 1.148, 10.069], [9.183, 5.842, 15.269], [6.105, 4.948, 1.681], [10.965, 1.652, 15.176], [11.298, 9.276, 1.517], [6.861, 13.74, 12.5]], "Te": [[5.247, 15.383, 13.725], [11.334, 3.005, 8.609], [6.004, 13.151, 5.754], [14.225, 12.376, 8.195], [5.189, 11.086, 14.944], [0.423, 15.334, 9.872], [7.613, 8.186, 0.125], [11.934, 0.339, 8.789], [10.461, 0.935, 2.255], [2.816, 12.574, 11.968], [7.157, 1.723, 6.848], [9.41, 11.238, 10.461], [11.364, 6.436, 6.541], [3.363, 5.407, 14.613], [15.316, 5.588, 13.209], [0.687, 8.282, 0.653], [0.584, 4.512, 1.879], [6.36, 10.505, 8.37], [12.605, 15.402, 13.973], [9.025, 7.086, 9.124], [0.087, 12.204, 15.039], [2.789, 11.16, 6.173], [13.834, 14.639, 1.604], [15.034, 3.463, 9.619], [0.712, 10.1, 2.696], [8.861, 13.346, 14.171], [7.452, 8.046, 5.11], [7.423, 13.731, 1.08], [1.893, 9.686, 9.86], [3.594, 1.645, 1.008], [3.342, 7.365, 12.686], [14.211, 0.864, 6.692], [12.204, 10.986, 15.103], [13.356, 3.127, 5.026], [8.836, 5.27, 5.998], [2.081, 13.981, 0.678], [8.855, 10.018, 2.008], [12.656, 3.563, 0.262], [11.595, 12.696, 11.275], [12.548, 9.652, 3.79], [11.698, 6.968, 0.472], [0.833, 2.111, 0.615], [14.117, 6.274, 9.643], [3.207, 5.656, 10.474], [10.222, 2.7, 6.084], [1.39, 10.007, 13.945], [10.45, 11.96, 3.978], [8.615, 4.723, 2.25], [5.395, 4.555, 6.004], [3.227, 7.415, 4.325], [2.725, 2.096, 12.498], [10.318, 15.287, 11.33], [14.572, 6.567, 6.847], [14.96, 10.874, 10.665], [9.513, 2.989, 11.604], [4.869, 8.14, 8.542], [10.231, 10.753, 6.714], [5.118, 11.015, 2.55], [8.118, 14.889, 5.461], [11.401, 13.197, 1.252], [12.438, 8.168, 12.763], [0.64, 3.795, 4.513], [4.382, 14.636, 9.23], [7.679, 15.003, 10.308], [5.536, 7.529, 1.963], [8.585, 2.199, 14.156], [11.071, 5.256, 12.089], [12.871, 14.122, 5.59], [3.113, 0.64, 5.14], [4.294, 13.87, 3.679], [1.325, 13.412, 7.911], [8.102, 7.812, 11.591], [7.755, 0.984, 1.737], [13.642, 1.819, 11.933], [0.248, 13.887, 12.393], [14.397, 9.377, 6.979], [14.832, 13.324, 3.856], [5.703, 11.406, 12.052], [5.972, 4.464, 14.512], [11.998, 5.695, 3.882], [4.507, 3.322, 3.116], [3.256, 2.949, 8.194], [12.919, 8.953, 9.937], [8.918, 12.805, 8.172], [14.221, 7.294, 3.569], [9.949, 9.397, 13.066]]}}, "run_times": ["melt and quench on a learned NEP in LAMMPS, and an anneal on PET-MAD-S 1.6, 6 runs (100 atoms): 632 to 961 s each on 4 vCPUs (AMD EPYC, Intel Xeon).", "r²SCAN+rVV10 relaxation in VASP, 6 runs (100 atoms): 755 to 2,289 s each on 16 vCPUs (AMD EPYC, Intel Xeon).", "a step, with no result, 4 runs: 75 to 12,120 s each on 16 vCPUs (AMD EPYC, Intel Xeon).", "r²SCAN+rVV10 elastic constants in VASP, 6 runs (100 atoms): 879 to 3,059 s each on 16 vCPUs (AMD EPYC, Intel Xeon).", "HSE06 levels in VASP, 4 runs (100 atoms): 199 to 289 s each on 16 vCPUs (AMD EPYC).", "r²SCAN optical spectrum in VASP, 4 runs (100 atoms): 688 to 1,380 s each on 16 vCPUs (AMD EPYC)."]}